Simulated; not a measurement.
{"material": "amorphous Si₅₃Al₂₄B₁₈Zr₅ oxynitride with 22% N", "nominal_atomic_percent": {"Al": 9.19, "B": 6.89, "N": 13.58, "O": 48.14, "Si": 20.29, "Zr": 1.91}, "how_its_cells_were_made": "The learned potential PET-MAD-S 1.6 cooled 6 melts of about 101 atoms (starting temperature 4000 to 4300 K) at 110 to 120 K/ps, with its pressure corrected to DFT's, to 45% of their starting temperature, and then to 300 K in a few ps. VASP, in r²SCAN+rVV10 without spin, then relaxed each glass's atoms and volume at 0 K. Springs kept the hot anions from pairing. So fast a quench leaves more disorder than a real glass has, and the composition may really crystallise or unmix.", "caution": "Some of these results are doubtful; see the notes after them.", "cell": "Number 6 of 6. One cell's values scatter about the glass's.", "atoms_in_the_cell": {"Al": 10, "B": 7, "N": 13, "O": 48, "Si": 20, "Zr": 1}, "structure": {"method": "A learned potential's quench, last relaxed in r²SCAN+rVV10 by our DFT code.", "cubic_cell_side_angstrom": 10.836, "positions_angstrom": {"Al": [[8.67, 7.73, 3.69], [1.12, 5.65, 4.77], [10.77, 1.91, 8.37], [10.19, 7.92, 1.21], [7.44, 6.75, 5.89], [1.6, 4.04, 2.42], [9.73, 6.67, 9.41], [6.01, 9.09, 5.09], [1.21, 10.41, 10.24], [7.55, 0.94, 6.34]], "B": [[1.71, 0.01, 5.04], [3.52, 5.88, 4.15], [9.52, 5.53, 5.9], [1.58, 0.09, 7.38], [8.05, 5.01, 8.19], [9.92, 3.94, 4.1], [2.83, 6.05, 0.84]], "N": [[2.29, 9.07, 2.81], [4.85, 8.53, 1.6], [3.88, 0.36, 2.0], [0.04, 9.1, 10.72], [7.51, 1.33, 3.06], [0.6, 9.89, 4.92], [2.14, 10.59, 8.63], [6.77, 8.15, 7.12], [0.18, 0.42, 7.3], [6.61, 2.43, 5.75], [7.54, 10.76, 7.87], [9.06, 0.61, 5.31], [6.55, 10.82, 4.91]], "O": [[4.05, 6.17, 5.36], [2.35, 0.21, 6.22], [5.06, 2.39, 0.72], [8.34, 5.5, 9.44], [9.64, 2.82, 3.44], [2.96, 2.99, 2.18], [2.56, 4.89, 4.03], [3.46, 9.85, 10.55], [9.23, 4.33, 5.19], [9.6, 1.33, 1.39], [8.51, 6.42, 2.55], [5.72, 7.91, 9.84], [9.95, 6.41, 0.31], [4.73, 4.12, 6.94], [0.64, 3.48, 8.07], [2.42, 5.29, 7.24], [0.16, 5.42, 6.24], [4.59, 6.68, 7.83], [8.63, 9.48, 3.41], [3.8, 6.66, 3.05], [8.75, 0.02, 10.16], [8.74, 5.74, 7.18], [8.1, 3.58, 1.44], [10.58, 7.99, 2.93], [7.13, 4.1, 7.9], [8.83, 8.41, 9.02], [8.55, 8.55, 0.79], [0.59, 3.17, 1.27], [0.41, 1.31, 10.08], [6.95, 1.91, 9.78], [9.05, 2.1, 8.44], [1.84, 5.54, 1.4], [2.07, 0.73, 3.91], [5.88, 10.75, 0.26], [9.16, 6.74, 5.19], [4.52, 1.03, 9.22], [1.48, 7.3, 4.7], [1.29, 0.43, 1.3], [3.74, 6.56, 0.11], [0.35, 6.12, 8.71], [6.21, 6.12, 0.86], [4.57, 9.39, 8.08], [6.59, 5.28, 5.63], [0.22, 4.63, 3.63], [9.34, 9.11, 6.6], [4.44, 8.88, 4.41], [7.03, 7.81, 4.52], [5.03, 2.3, 3.49]], "Si": [[8.13, 0.01, 4.02], [8.09, 1.0, 9.07], [4.23, 2.07, 2.1], [4.59, 10.07, 0.93], [0.24, 1.7, 0.84], [8.64, 2.31, 2.28], [8.11, 9.16, 7.65], [6.27, 1.64, 4.27], [9.23, 9.37, 10.43], [0.97, 8.57, 3.87], [2.33, 10.77, 2.52], [10.2, 10.45, 6.03], [3.97, 5.53, 6.86], [5.42, 8.01, 8.23], [5.25, 7.3, 0.44], [3.88, 8.31, 3.04], [3.74, 10.44, 9.0], [6.3, 3.93, 6.46], [0.89, 5.01, 7.71], [5.59, 1.38, 10.41]], "Zr": [[8.12, 5.5, 0.95]]}}, "density": {"method": "The volume that VASP's r²SCAN+rVV10 gave after the learned potential's quench.", "known_error": "It was 4% from the measured density (root mean square) in 45 oxide glasses and dense films.", "g_per_cm3": 2.54}, "thermal_conductivity": {"method": "Calculated by the harmonic theory of Allen and Feldman, in r²SCAN+rVV10 without spin, by our plane-wave PAW DFT code. That relaxed the cell's atoms again at its volume, to 0.003 eV/Å, and found its force constants by perturbation theory, at 500 eV and Γ. They were interpolated to 4×4×4 wavevectors, with the long-ranged forces of the Born charges. A mode's diffusivity sums its couplings to the others by the heat flux, and we gave that sum's delta function a Gaussian's standard deviation of 1.7 meV, which is four spacings of the lower half of the modes. The modes have Bose–Einstein statistics, and the structure is frozen at every temperature. Anharmonicity, the long free paths of sound waves, any electrons' heat and a film's interfaces are left out.", "known_error": "It usually reads low, and it failed its check on films. For about 55 bulk oxide glasses at room temperature, it gave a median 0.8 of the measured value, and 0.65 to 1.1 for eight in ten. About a quarter of those were measured as diffusivities, which we multiplied by our own heat capacities. For 19 oxide and nitride films the median was 0.8 too, but that range was 0.5 to 1.6, and it predicted the changes between one laboratory's films no better than assuming none. In–Zn and In–Ga–Zn oxides read 0.45 to 0.75, and no oxide of Hf or Zr could be checked. Other temperatures are nearly unchecked, and the cold values can be much lower still, as Si₃N₄'s was at 100 K.", "at_300_k_w_per_m_k": 0.911, "along_x_y_and_z_at_300_k_w_per_m_k": [0.943, 0.789, 1.0], "by_temperature_w_per_m_k": {"100 K": 0.421, "150 K": 0.607, "200 K": 0.741, "250 K": 0.838, "300 K": 0.911, "400 K": 1.01, "500 K": 1.07, "600 K": 1.11}}, "dielectric_response": {"method": "Perturbation theory in r²SCAN+rVV10 by our DFT code, on a shifted 2×2×2 mesh, with the ions' part from the harmonic modes at Γ. One soft mode can dominate that part in a cell.", "known_error": "These weren't themselves checked against measurements. In 356 oxide cells both constants were a median 2% above those of a method in VASP, whose static constant erred by about 25% against measured oxides. That one was 1.6 to 1.8 times too high for five of nine films with much La or Zr, and only 0.4 to 0.6 of the four highest measured constants, those of Nb₂O₅, SrTa₂O₆, LaLuO₃ and a bismuth borate.", "electronic_dielectric_constant": 2.64, "static_dielectric_constant": 6.02, "mean_born_charges_e": {"Al": 2.74, "B": 2.17, "N": -2.06, "O": -1.73, "Si": 3.16, "Zr": 4.35}}, "notes_on_the_results": {"caution": ["In this cell, as last relaxed in r²SCAN+rVV10 by our DFT code, boron has only two neighbours within 2 Å at 1 of 7 sites. The learned potential's fast quench often leaves such atoms, which a real glass needn't have. In r²SCAN+rVV10, cells with them typically have a harmonic mode at 1,800 to 2,100 cm⁻¹, which cells without them lack."]}, "run_times": ["r²SCAN+rVV10 relaxation, perturbation theory with a field and Allen–Feldman sums in our DFT code (99 atoms): 377 s on 16 vCPUs (AMD EPYC)."]}